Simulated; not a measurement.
{"formula": "C9H15NO4", "space_group": "P-1", "property": "Bader charges", "method": {"name": "r²SCAN+rVV10, with Bader's analysis of the density", "program": "our DFT code", "known_error": "In our tests on over 100 crystals, our DFT code's and VASP's mean charges of an element differed by 0.01 e in the median, and by about 0.3 e at most, in perchlorates, where our DFT code's match a calculation with all the electrons."}, "notes": ["Sites are numbered by element in the order of the structure's list, and are given only where an element's atoms differ by 0.05 e or more.", "A Bader charge is not an oxidation state: in a salt it's usually smaller, and in an alloy it also counts how the atoms share the space.", "Our own script averages the atoms' charges, and gives any maximum of the density on a bond between two like atoms of a non-metal or metalloid to those atoms.", "The remaining notes are on the crystal's structure and ground state.", "In a crystal of molecules, the gap in r²SCAN+rVV10 was typically 35 to 45% narrower than by G₀W₀ in our tests."], "caution": "The crystal's structure or ground state is in some doubt; see the notes after the results.", "structure": {"cell": {"a": 6.215, "b": 8.517, "c": 9.077, "alpha": 100.28, "beta": 100.17, "gamma": 92.9}, "sites": [["C", "2i", 0.0207, 0.3441, 0.2921], ["C", "2i", 0.0999, 0.2231, 0.3705], ["C", "2i", 0.1207, 0.6946, 0.8505], ["C", "2i", 0.1056, 0.5139, 0.3481], ["C", "2i", 0.2004, 0.9498, 0.7892], ["C", "2i", 0.2328, 0.1207, 0.8752], ["C", "2i", 0.2896, 0.7533, 0.2881], ["C", "2i", 0.3756, 0.9079, 0.6953], ["C", "2i", 0.4293, 0.4931, 0.2195], ["H", "2i", -0.0251, 0.5938, 0.3596], ["H", "2i", 0.1014, 0.1444, 0.9393], ["H", "2i", 0.1289, 0.5593, 0.1351], ["H", "2i", 0.1491, 0.8113, 0.3212], ["H", "2i", 0.2317, 0.2015, 0.7943], ["H", "2i", 0.2173, 0.5288, 0.4577], ["H", "2i", 0.352, 0.7826, 0.6388], ["H", "2i", 0.367, 0.9827, 0.609], ["H", "2i", 0.3909, 0.1402, 0.9532], ["H", "2i", 0.3326, 0.797, 0.1908], ["H", "2i", 0.3818, 0.3652, 0.1852], ["H", "2i", 0.4282, 0.7737, 0.3829], ["H", "2i", 0.5377, 0.9297, 0.7685], ["H", "2i", 0.4539, 0.4804, 0.6728], ["H", "2i", 0.4995, 0.5365, 0.1314], ["O", "2i", 0.0111, 0.0691, 0.3075], ["O", "2i", 0.1687, 0.5987, 0.937], ["O", "2i", 0.2054, 0.85, 0.9026], ["O", "2i", 0.2436, 0.2403, 0.4857], ["N", "2i", 0.2315, 0.5781, 0.2403]], "relaxed_in": "r²SCAN+rVV10", "starting_structure": "a measured one from the Crystallography Open Database"}, "values": {"mean_charges_e": {"C": 0.51, "H": 0.09, "O": -1.21, "N": -1.07}, "charges_of_unlike_sites_e": {"C1": -0.02, "C2": 1.47, "C3": 1.42, "C4": 0.27, "C5": 0.95, "C6": -0.02, "C7": 0.23, "C8": -0.02, "C9": 0.26, "H1": 0.07, "H2": 0.05, "H3": 0.5, "H4": 0.08, "H5": 0.04, "H6": 0.06, "H7": 0.02, "H8": 0.06, "H9": 0.04, "H10": 0.08, "H11": 0.06, "H12": 0.11, "H13": 0.03, "H14": 0.07, "H15": 0.09, "O1": -1.14, "O2": -1.27, "O3": -1.15, "O4": -1.27}, "mean_basin_volumes_Å3": {"C": 7.8, "H": 5.9, "O": 15.9, "N": 8.5}}, "ground_state": {"method": "r²SCAN+rVV10", "program": "our DFT code", "energy_above_hull_meV_per_atom": 152, "magnetic_order": "none"}, "notes_on_the_results": {"notes": ["The remaining notes are on the crystal's structure and ground state.", "Its volume ends 9% smaller and its cell's a ends 8% shorter than in the measured structure from which it began. The calculation leaves out thermal and zero-point expansion."]}, "run_times": {"this_property": ["Our DFT code, r²SCAN+rVV10 single point with Bader charges (58 atoms, 96 k-points): 51 s on 16 vCPUs (Intel Xeon)."]}}